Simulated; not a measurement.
{"formula": "NiInGaF6", "space_group": "P312", "property": "dielectric response", "method": {"name": "r²SCAN+U (U = 2.4 eV on Ni) finite displacements for the vibrations and the Born charges, by forces and Berry phases, and HSE06 perturbation theory for the electronic permittivity, at 0 K, in its magnetic order", "program": "dft", "known_error": "In our tests of this method on magnetic insulators in which HSE06 gave a value, most of them with a U, the electronic permittivity was typically 5% from the measured one (12 crystals, whose mean errors reached 10%), and the static one typically 7% (15, many measured at room temperature, whose mean errors reached 21%)."}, "notes": ["Perturbation theory here doesn't take r²SCAN with spin, so the electronic permittivity is HSE06's, on the same structure.", "The indices and the reflectance, at normal incidence, hold well below the gap and above the vibrations, and the polarisability is by Clausius and Mossotti's relation. A single permittivity is a mean over directions, and the single index and the reflectance follow from the mean electronic permittivity. The principal indices are listed lowest first, and the birefringence is their spread.", "Tensors have x along a and y in the plane of a and b, and a Born tensor is that of the atom at its site's listed position, with a row for each direction of the field.", "The listed frequencies are harmonic, at Γ and transverse, with each degenerate set given once. Stability away from Γ wasn't calculated.", "The static permittivity is for a cell that keeps its shape, so it leaves out any part from a piezoelectric strain.", "The remaining notes are on the crystal's structure and ground state.", "In our tests on five chlorides and bromides, the gap in r²SCAN with a U was up to 1.5 eV too narrow. We have tested no fluoride, whose gap may be several eV too narrow.", "r²SCAN+U can choose the wrong magnetic order, or give one to a crystal that really has none."], "caution": "The crystal's structure or ground state is in some doubt; see the notes after the results.", "values": {"static_permittivity": 11.7, "electronic_permittivity": 2.49, "ionic_permittivity": 9.23, "refractive_index": 1.58, "principal_refractive_indices": [1.578, 1.579, 1.579], "birefringence": 0.001, "reflectance_below_the_gap": 0.05, "electronic_polarisability_Å3_per_formula_unit": 11.2, "static_permittivity_tensor": [[8.37, 0, 0], [0, 8.37, 0], [0, 0, 18.4]], "electronic_permittivity_tensor": [[2.49, 0, 0], [0, 2.49, 0], [0, 0, 2.49]], "born_charges_e": [{"site": "Ni", "mean": 2.1, "tensor": [[2.25, 0, 0], [0, 2.25, 0], [0, 0, 1.78]]}, {"site": "In", "mean": 1.77, "tensor": [[1.43, 0, 0], [0, 1.43, 0], [0, 0, 2.44]]}, {"site": "Ga", "mean": 3.1, "tensor": [[3.24, 0, 0], [0, 3.24, 0], [0, 0, 2.83]]}, {"site": "F", "mean": -1.16, "tensor": [[-1.16, -0.08, 0.23], [-0.11, -1.14, -0.45], [0.19, -0.42, -1.18]]}], "infrared_active_frequencies_cm-1": [54, 55, 136, 140, 172, 215, 269, 303, 346, 378, 389, 451, 480], "permittivity_that_each_adds": [2.6, 4.88, 0.0, 0.03, 0.01, 0.25, 0.01, 0.26, 0.02, 0.66, 0.23, 0.17, 0.11], "other_optical_frequencies_cm-1": [198, 435, 510], "highest_polar_longitudinal_frequency_cm-1": 523}, "structure": {"cell": {"a": 5.212, "c": 6.013}, "sites": [["Ni", "1a", 0, 0, 0], ["In", "1d", "1/3", "2/3", 0.5], ["Ga", "1e", "2/3", "1/3", 0], ["F", "6l", 0.3492, 0.0475, 0.8231]], "relaxed_in": "r²SCAN+U (U = 2.4 eV on Ni)", "starting_structure": "a calculated one from the Alexandria database"}, "ground_state": {"method": "r²SCAN+U", "program": "dft", "energy_above_hull_meV_per_atom": 99, "magnetic_order": "ferromagnetic", "kind_of_order_is_decided_in_this_method": false}, "notes_on_the_results": {"notes": ["Of the 9.23 that the ions add to the mean permittivity, 4.88 comes from the vibration at 55 cm⁻¹ (kinetic energy 66% In and 23% F) and 2.60 from that at 54 cm⁻¹ (68% In and 17% F). The polar vibrations' mean frequency, weighted by what each adds and taken over inverse squares, is 60 cm⁻¹.", "The lowest optical vibration's kinetic energy is 68% In and 17% F, and the highest one's 100% F.", "For comparison, the crystal was relaxed again and calculated wholly in PBEsol, with a U of 6.2 eV on Ni. Its volume there is 0.5% smaller. Its gap on the k-mesh is then 3.15 eV. That gives a mean electronic permittivity of 2.74 and a static one of 10.5, with the lowest vibration at 56 cm⁻¹. That relaxation, and any run in PBEsol with phonons or Berry phases, count in this record's times, but not in its values.", "The remaining notes are on the crystal's structure and ground state.", "The lowest calculated mixture of competing phases rests on the fitted energy of Ni, with which that metal's compounds are usually off by 0.1 eV for each of its atoms, and seldom by over 0.3. Alloys and other metal-rich compounds of Ni are left out in r²SCAN+U, and one of them might lower the mixture.", "The magnetic order is undecided, since the lowest states are too close to rank with confidence.", "The gap depends on the order: in r²SCAN+U and on the same k-points, another state, with opposed spins and no net moment, has a gap that is 0.16 eV wider."]}, "run_times": {"this_property": ["r²SCAN+U finite-difference Γ-point phonons with their ground state (9 atoms, 81 k-points, spin-polarised): 68 s on 16 vCPUs (Intel Xeon).", "r²SCAN+U single point with Berry-phase polarisation, 10 runs (9 atoms, 100 k-points, spin-polarised): 20 to 52 s each on 4 vCPUs (Intel Xeon), summing to 7.6 min.", "HSE06 single point (9 atoms, 3×3×3 k-mesh, spin-polarised): 17 s on 16 vCPUs (Intel Xeon).", "HSE06 DFPT permittivity and Born charges with their ground state (9 atoms, 3×3×3 k-mesh, further k-points of its own for the field's response, spin-polarised): 96 s on 16 vCPUs (AMD EPYC).", "PBEsol+U single point (9 atoms, 81 k-points, spin-polarised): 10 s on 4 vCPUs (AMD EPYC).", "PBEsol+U relaxation (9 atoms, 81 k-points, spin-polarised, 7 steps): 18 s on 4 vCPUs (AMD EPYC).", "PBEsol+U relaxation (9 atoms, 7×7×7 k-mesh, spin-polarised, 2 steps): 9 s on 16 vCPUs (AMD EPYC).", "PBEsol+U single point with band energies, 3 runs (9 atoms, 7×7×7 k-mesh, spin-polarised): from 18 s (bands at 28 k-points) to 29 s (bands at 63 k-points) on 4 vCPUs (AMD EPYC), summing to 73 s.", "PBEsol+U DFPT Γ-point phonons, permittivity and Born charges with their ground state (9 atoms, 81 k-points, further k-points of its own for the field's response, spin-polarised): 58 s on 16 vCPUs (Intel Xeon).", "Together these used 1.7 vCPU-hours."]}}